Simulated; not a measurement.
{"formula": "KGaH4", "space_group": "P4_2/nmc", "property": "refractive index and optical absorption", "method": {"name": "r²SCAN by independent particles, moved to HSE06's gap, without excitons, local fields, phonons or spin–orbit coupling", "program": "dft", "known_error": "In our tests on 54 crystals with direct gaps over 1.2 eV, it missed the refractive index measured below the gap by 3% on average, while Abbe numbers were about a quarter too high, and absorption near the edge was often only half the measured."}, "notes": ["Coordinates of k are in the reciprocal axes of the conventional cell.", "The remaining notes are on the crystal's structure and ground state.", "The gap in r²SCAN is typically 20 to 30% too narrow, by our tests."], "values": {"refractive_index_at_long_wavelengths": 1.63, "electronic_permittivity": 2.64, "refractive_index_at_589_nm": 1.66, "refractive_index_at_589_nm_by_polarisation": {"across c": 1.66, "along c": 1.65}, "birefringence_at_long_wavelengths": 0.005, "birefringence_at_589_nm": 0.006, "abbe_number": 31, "onset_of_direct_absorption_at_1_per_μm_eV": 6.07, "onset_above_band_gap_eV": 0.42, "onset_of_direct_absorption_at_10_per_μm_eV": 6.29, "direct_absorption_at_589_nm_per_μm": 0, "efficiency_of_an_ideal_solar_cell_0.5_μm_thick_by_direct_absorption_percent": 0.0}, "structure": {"origin_choice": 2, "cell": {"a": 5.157, "c": 7.016}, "sites": [["K", "2a", 0.75, 0.25, 0.75], ["Ga", "2b", 0.75, 0.25, 0.25], ["H", "8g", 0.25, 0.0003, 0.6195]], "relaxed_in": "r²SCAN", "starting_structure": "a calculated one from the Alexandria database"}, "ground_state": {"method": "r²SCAN", "program": "dft", "energy_above_hull_meV_per_atom": 12, "magnetic_order": "none"}, "notes_on_the_results": {"notes": ["Every transition is moved up by 0.68 eV, which makes the least direct gap 5.70 eV, as in HSE06. The band gap in HSE06 is 5.65 eV, and without phonons nothing is absorbed between the two.", "The transition across r²SCAN's least direct gap, at a point near k = (0, 0, 0.33), is weak: its Kane energy 2|p|²/m is 0.10 eV, as a mean over polarisations (0.15 across c and 0.00 along c). That is summed over the 2 transitions within about 0.03 eV of the lowest. The first transition at that point whose mean Kane energy is 1 eV or more lies 0.62 eV higher.", "Direct absorption that is under 1 per μm, but can still matter in a thick piece, begins at the least direct gap of 5.70 eV.", "The polarisations' onsets lie close together: their spread, from where one reaches 1 per μm to where all do, is 0.04 eV.", "Up to 13 eV, the mean ε₂, smoothed by 0.1 eV, has a peak of 4.9 at 7.4 eV.", "The onsets share the error of HSE06's gap. In our tests on crystals other than halides to which it gave 4 to 6 eV, HSE06 missed 14 measured band gaps by 0.4 eV on average, nearly always too narrow, and 28 edges of absorption by as much, either way.", "The remaining notes are on the crystal's structure and ground state.", "The crystal lies 12 meV per atom above another structure of this formula, a measured one (COD 1534795) in space group Pnma."]}, "run_times": {"this_property": ["HSE06 single point with band energies (12 atoms, 32 k-points, bands at 3 k-points): 9 s on 16 vCPUs (Intel Xeon).", "r²SCAN single point with independent-particle optics (12 atoms, 96 k-points, 48-point k-mesh for the optics, 66 bands, k·p interpolation between the k-points): 23 s on 4 vCPUs (Intel Xeon).", "r²SCAN single point with independent-particle optics (12 atoms, 96 k-points, 1 k-point for the optics, 25 empty bands): 8 s on 4 vCPUs (Intel Xeon).", "Together these used 4.5 vCPU-minutes."]}}